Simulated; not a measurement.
{"formula": "NaMn2CrF8", "space_group": "Cmmm", "property": "magnetocrystalline anisotropy and orbital moments", "method": {"name": "r²SCAN with spin–orbit coupling, in the projected form, by second variation", "program": "dft", "known_error": "On insulators with first-row d³ or high-spin d⁵ ions in our tests, it missed the measured anisotropy by up to 0.35 meV per magnetic atom. On eight of those in the DFT code, second variation missed by up to 0.13 meV, which was half of that crystal's measured value, and gave the wrong sign for one with a tiny anisotropy. r²SCAN has no unique form for spins that can tilt. On 60 random magnets with small cells, in the DFT code but with older PAW data and coarser k-meshes, the spin–orbit part in its multicollinear form, which we trust less, differed from the projected form's by a median of 21%, and had the other sign for 6. In the projected form, second variation came within 10% of self-consistent runs for 56 of the 58 of those that had both."}, "notes": ["The anisotropy is for 0 K, and includes the dipolar energy. We haven't tested the orbital moments against measurements.", "An element's sites are numbered as they come in the structure.", "The remaining notes are on the crystal's structure and ground state.", "In our tests on five chlorides and bromides, the gap in r²SCAN with a U was up to 1.5 eV too narrow. We have tested no fluoride, whose gap may be several eV too narrow.", "r²SCAN+U can choose the wrong magnetic order, or give one to a crystal that really has none."], "caution": "Some of these results are doubtful; see the notes after them.", "structure": {"cell": {"a": 6.802, "b": 6.833, "c": 6.585}, "sites": [["Na", "2a", 0, 0, 0], ["Mn", "4l", 0, 0.5, 0.2478], ["Cr", "2d", 0, 0, 0.5], ["F", "4i", 0, 0.3133, 0], ["F", "4j", 0, 0.2859, 0.5], ["F", "8o", 0.1935, 0, 0.2892]], "relaxed_in": "r²SCAN+U (U = 1.7 eV on Mn and 1 eV on Cr)", "starting_structure": "a calculated one from the Alexandria database"}, "values": {"anisotropy_constant_MJ_per_m3": 0.067, "anisotropy_energy_meV_per_magnetic_atom": 0.021, "easy_axis": "c", "hard_axis": "a", "direction_is_clear_of_the_known_error": false, "spin_magnetisation_T": 0.99, "orbital_moments_μB": {"spins along c": {"Cr": -0.026}, "spins along b": {"Cr": -0.025}}}, "ground_state": {"method": "r²SCAN+U", "program": "dft", "energy_above_hull_meV_per_atom": 15, "magnetic_order": "ferromagnetic"}, "notes_on_the_results": {"notes": ["Spin–orbit coupling is added to the collinear state by second variation. In r²SCAN the spin moments within atomic spheres are Mn 4.20, Cr 2.47, F1 0.08, F2 0.05, F3 0.04 μB. This calculation leaves out the U, so its moments and gap differ from the ground state's. The magnetic atoms are taken to be those of Mn and Cr. Without spin–orbit coupling, and on a rough k-mesh, the gap is about 2.0 eV.", "The easiest direction comes out as c. Spins along b cost 0.0214 meV per magnetic atom more, and along a, the hardest, 0.0320. The barrier between the first two is K = 0.067 MJ/m³. K is less than semilocal functionals usually miss by in an insulator, so which direction is easier isn't settled.", "In meV per magnetic atom, the energy along b less that along c is made of −0.0127 from spin–orbit coupling in second variation and +0.0341 from the dipolar fields between the atoms (without a sample's shape). Half the change in each element's spin–orbit energy is Na −0.0001, Mn −0.0055, Cr −0.0024, F −0.0044. That splits what two elements cause together equally between them, and would add up to the first part if second order were exact.", "Orbital moments are means over a site's atoms, projected on orthogonalised (Löwdin) atomic orbitals, in second variation, and positive where parallel to the atom's spin.", "The anisotropy field 2|K|/M would be 0.170 T and the hardness 0.29, but no field, magnetic hardness or energy product is given as a value, since K's sign isn't settled.", "The dipolar part is summed over the spin density of the run without spin–orbit coupling. It leaves out each atom's field on itself, taking an atom to be all the points that lie nearest to it. With touching spheres as the atoms, it would be +0.0261 meV per magnetic atom, in place of +0.0341.", "In its projected form, r²SCAN sees the spin density only along the direction that is being tested, so a tilt of the spins away from that direction has no exchange field.", "The finest k-mesh has 512 points, with a smearing of 0.05 eV. The directions are compared by their free energies at that smearing. The PAW data and the cutoff, of 627 eV, are the defaults of the DFT code."]}, "run_times": {"this_property": ["r²SCAN single point (12 atoms, 64 k-points, spin-polarised): 37 s on 4 vCPUs (Intel Xeon).", "NumPy and SciPy, dipolar sum over the spin density: 15 s on 4 vCPUs (Intel Xeon).", "r²SCAN single point with force-theorem magnetic anisotropy, continued from the converged state, 2 runs (12 atoms, 64 k-points, spin-polarised): 97 s and 4.0 min (512-point k-mesh for the non-self-consistent bands) on 4 vCPUs (Intel Xeon).", "Together these used 26 vCPU-minutes."]}}